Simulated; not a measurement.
{"formula": "Tl2MoO4", "space_group": "C2", "property": "piezoelectric response", "method": {"name": "r²SCAN, from the Berry phases and stresses of strained cells, the Born charges and the vibrations at Γ, at 0 K", "program": "dft", "known_error": "In our tests of r²SCAN on three crystals like wurtzite, d₃₃ was 2 to 20% from the measured one, and a soft crystal's coefficients, or those whose electrons' and atoms' parts largely cancel, can be much further off."}, "notes": ["The coefficients are the independent ones of one domain, in Voigt's notation, with x along a and y in the plane of a and b. e is for a held strain, and d for a free crystal. Both change sign in the inverted crystal.", "The values leave out spin–orbit coupling.", "The remaining notes are on the crystal's structure and ground state.", "In a wide-gap oxide of Ti, V, Nb, Ta, Mo or W, the gap in r²SCAN is typically 0 to 15% below the measured edge of absorption, by our tests.", "With spin–orbit coupling a gap in r²SCAN is usually too narrow, so it needn't be nearer the real one than the gap without."], "caution": "Some of these results are doubtful; see the notes after them.", "values": {"largest_longitudinal_e_C_per_m2": 0.41, "largest_longitudinal_d_pC_per_N": 15.2, "largest_shear_d_pC_per_N": 23.5, "size_of_hydrostatic_d_pC_per_N": 12.7, "largest_longitudinal_g_mV_m_per_N": 94.0, "largest_thickness_coupling_k2_percent": 2.9, "largest_shear_thickness_coupling_k2_percent": 2.7, "largest_clamped_film_e31f_C_per_m2": null, "largest_harvesting_figure_GPa": null, "e_C_per_m2": {"e14": -0.1, "e16": -0.16, "e21": -0.31, "e22": -0.36, "e23": -0.09, "e25": -0.21, "e34": 0.12, "e36": -0.06}, "d_pC_per_N": null, "elastic_constants_GPa": {"C11": 36.9, "C12": 18.7, "C13": 14.2, "C22": 37.4, "C23": 12.2, "C33": 40.7, "C44": 10.9, "C55": 10.5, "C66": 8.7, "C15": -1.3, "C25": -1.0, "C35": -3.4, "C46": -1.9}}, "structure": {"cell": {"a": 10.454, "b": 6.498, "c": 8.046, "beta": 91.41}, "sites": [["Tl", "2a", 0, 0, 0], ["Tl", "2b", 0, 0.0422, 0.5], ["Tl", "4c", 0.164, 0.4974, 0.8183], ["Mo", "4c", 0.1609, 0.5194, 0.3075], ["O", "4c", 0.0506, 0.726, 0.3024], ["O", "4c", 0.0841, 0.3152, 0.1973], ["O", "4c", 0.1981, 0.437, 0.5125], ["O", "4c", 0.1973, 0.0928, 0.7943]], "relaxed_in": "r²SCAN", "starting_structure": "a measured one from the Crystallography Open Database"}, "ground_state": {"method": "r²SCAN", "program": "dft", "energy_above_hull_meV_per_atom": 0, "magnetic_order": "none"}, "notes_on_the_results": {"notes": ["Strain coefficients, for a free crystal, as calculated but too unsure to count: d₁₄ = −12.5, d₁₆ = −21.3, d₂₁ = −5.3, d₂₂ = −7.6, d₂₃ = 0.1, d₂₅ = −21.3, d₃₄ = 10.4 and d₃₆ = −5.0 pC/N.", "The longitudinal e is largest in size along (x, y, z) = (0.57, 0.79, 0.23), at −0.41 C/m². Of that, −0.06 comes from the electrons with the atoms held, and −0.35 from the atoms' shifts.", "A plate's most nearly longitudinal thickness vibration has a coupling k² of up to 2.9%, with the plate's normal along (x, y, z) = (0.58, 0.77, 0.26). Along it, the static permittivity with the cell held is 17.4, and the stiffness against stretching is 34 GPa. A shear thickness vibration's k² is up to 2.7%, with the normal along (x, y, z) = (−0.69, −0.69, 0.22). Its motion is along (x, y, z) = (0.04, 0.33, 0.94), with an e of 0.22 C/m² in size and a stiffness at zero field of 11.2 GPa. The static permittivity along that normal is 17.4.", "A clamped film's transverse coefficient e₃₁,f is too unsure to count as a result, since a small error in the forces would change it by more than a quarter.", "The strain coefficients d are too unsure to count one by one, since together they would change by more than a quarter with C₁₁, C₂₂, … C₆₆ each 1 GPa stiffer and the vibrations stiffer by their likely error. Most of that change comes from the vibrations, the lowest of which is at 19 cm⁻¹. The largest longitudinal d is less sensitive, and is 15.2 pC/N in size, with the field along (x, y, z) = (0.68, 0.68, 0.30). A plate's largest voltage coefficient g is less sensitive, and is 94.0 mV m/N in size, with the field along (x, y, z) = (0.71, 0.66, 0.25). The largest shear coefficient is less sensitive, and is 23.5 pC/N in size, with the field along (x, y, z) = (0.97, 0.00, 0.25). The hydrostatic coefficient, which is the polarisation that an equal pressure on all sides gives, is less sensitive, and is 12.7 pC/N in size. For a field along the polar axis, in whichever sense gives the larger result, the least of the three principal strain coefficients is −8.4 pC/N.", "Those oversensitive figures came out as follows: e₃₁,f 0.33 C/m² and e₃₁,f²/ε 0.6 GPa.", "The lowest vibration at Γ, at 19 cm⁻¹, is too near zero to tell whether the crystal would distort."]}, "run_times": {"this_property": ["r²SCAN DFPT Γ-point phonons, permittivity and Born charges with their ground state (14 atoms, 36 k-points, further k-points of its own for the field's response): 43 s on 16 vCPUs (AMD EPYC).", "r²SCAN DFPT Γ-point phonons with their ground state (14 atoms, 144 k-points): 83 s on 16 vCPUs (AMD EPYC).", "r²SCAN single point with Berry-phase polarisation, 9 runs (14 atoms, 48 k-points): 13 to 21 s each on 4 vCPUs (AMD EPYC), summing to 2.5 min.", "Together these used 43 vCPU-minutes."]}}